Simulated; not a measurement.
{"formula": "Ag4Cl3F2", "space_group": "C2/c", "property": "band gap", "method": {"name": "HSE06, without phonons or spin–orbit coupling", "program": "dft", "known_error": "In our tests HSE06 closed several narrow gaps, of up to 0.3 eV, and an optical one of 0.75 eV. A zero can also be false where the real crystal has a lower symmetry."}, "notes": ["The calculation keeps the crystal's symmetry, so it could miss a gap that needs orbitals or charges to order, or atoms to pair."], "caution": "The crystal's structure or ground state is in some doubt; see the notes after the results.", "structure": {"cell": {"a": 13.141, "b": 7.506, "c": 7.748, "beta": 103.45}, "sites": [["Ag", "8f", 0.1027, 0.169, 0.366], ["Ag", "8f", 0.1867, 0.4496, 0.8664], ["Cl", "4e", 0, 0.4637, 0.25], ["Cl", "8f", 0.1227, 0.1311, 0.0211], ["F", "8f", 0.1963, 0.3659, 0.5986]], "relaxed_in": "r²SCAN", "starting_structure": "a calculated one from the Alexandria database"}, "values": {"band_gap_eV": 0.0}, "ground_state": {"method": "r²SCAN", "program": "dft", "energy_above_hull_meV_per_atom": 36, "band_gap_eV": 0.0, "magnetic_order": "none"}, "notes_on_the_results": {"notes": ["The valence and conduction bands overlap, by at least 0.31 eV.", "The remaining notes are on the crystal's structure and ground state.", "By the formula's charges, there are holes on its Ag or its anions, which r²SCAN may spread too far. So the real crystal may have moments or a gap, as most other salts with such holes do in our calculations."]}, "run_times": {"this_property": ["HSE06 single point with band energies (18 atoms, 48 k-points, bands at 9 k-points): 98 s on 16 vCPUs (Intel Xeon).", "HSE06 single point (18 atoms, 48 k-points): 58 s on 16 vCPUs (Intel Xeon).", "Together these used 42 vCPU-minutes."]}}